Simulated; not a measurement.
{"formula": "SrCaAl4", "space_group": "F-43m", "property": "electric field gradients and quadrupole couplings", "method": {"name": "r²SCAN", "program": "dft", "known_error": "In our tests on 74 crystals, 83 quadrupole couplings of various elements lay typically 10% from the measured ones, and within 25% four times in five, though small ones can be far off."}, "notes": ["The gradients are for atoms at rest. Vzz is the tensor's principal value of largest size. A coupling is the size of eQVzz/h, for the isotope's tabulated quadrupole moment Q (Stone, IAEA, INDC(NDS)-0833, 2021)."], "values": {"sites": {"Sr": {"Vzz_1e21_V_per_m2": 0.0}, "Ca": {"Vzz_1e21_V_per_m2": 0.0}, "Al": {"Vzz_1e21_V_per_m2": 0.87, "asymmetry": 0.0, "Vzz_axis": "along ⟨111⟩", "isotope": "27Al", "quadrupole_coupling_size_MHz": 3.09, "highest_NQR_line_MHz": 0.928}}}, "structure": {"cell": {"a": 8.127}, "sites": [["Sr", "4a", 0, 0, 0], ["Ca", "4c", 0.25, 0.25, 0.25], ["Al", "16e", 0.6248, 0.6248, 0.6248]], "relaxed_in": "r²SCAN", "starting_structure": "a calculated one from the Materials Project"}, "ground_state": {"method": "r²SCAN", "program": "dft", "energy_above_hull_meV_per_atom": 18, "magnetic_order": "none"}, "notes_on_the_results": {"notes": ["Among the atoms of Al, Vzz lies along 4 different directions.", "By Löwdin's projections, Al's p orbital along the axis of Vzz holds 0.64 electrons, and the two across it 0.79 each on average. These counts move charge from anions to cations, so they compare only between sites with like neighbours, and to about 0.03 electron. In our tests an imbalance of under 0.2 electron followed the gradient poorly."]}, "run_times": {"this_property": ["r²SCAN single point with electric field gradients, 2 runs (6 atoms): 7 s (11×11×11 k-mesh) and 11 s (14×14×14 k-mesh) on 4 vCPUs (AMD EPYC).", "r²SCAN single point (6 atoms, 9×9×9 k-mesh): 7 s on 4 vCPUs (AMD EPYC).", "Together these used 1.7 vCPU-minutes."]}}